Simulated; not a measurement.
{"formula": "C4H10N4O6", "space_group": "P2_1/c", "property": "orbital make-up of the electronic states", "method": {"name": "r²SCAN+rVV10, with Löwdin's projections of the states", "program": "our DFT code", "known_error": "In our tests on 61 crystals, our DFT code and VASP agreed within 0.05 eV on a centre and 1 point on a share nine times in ten, but another choice of orbitals often changes a share by 10 to 60% of itself, and typically moves a centre by 0.1 eV, or by 0.3 for an early metal's d and 0.7 for a metal's p."}, "notes": ["Our DFT code projects the states on free atoms' orbitals, made orthogonal by Löwdin's method, and our own script averages over energy, so counts and shares are approximate.", "A shell's centre is the mean energy of the middle 80% of its filled states, over all its element's atoms, and its marks are the means around their 10% and 90% points. Its count includes its share of the bonds, so a formally empty shell has one too.", "What a shell has below the lowest energy that is counted, as in the 2s bands of N, O and F, is left out, so its count can be short.", "Energies are from the valence-band top, and states are counted down to −12 eV. A shell may have gaps between its marks, so its centre is a mean and needn't be a level. Weight in a distant band can pull a mark far out, and the centre too.", "The shares of the highest filled and the lowest empty state are means over any states that are degenerate with them. Those within 0.3 eV can differ, since a flatter band nearby can outweigh that state.", "The rest of the states lies in shells that aren't named, such as most elements' outer s, or in no orbital, as between the atoms.", "The remaining notes are on the crystal's structure and ground state.", "In a crystal of molecules, the gap in r²SCAN+rVV10 was typically 35 to 45% narrower than by G₀W₀ in our tests."], "structure": {"cell": {"a": 4.958, "b": 12.353, "c": 6.581, "beta": 94.47}, "sites": [["C", "4e", 0.1265, 0.0279, 0.0505], ["C", "4e", 0.2245, 0.6309, 0.1265], ["H", "4e", 0.0615, 0.2286, 0.5153], ["H", "4e", 0.1113, 0.0879, 0.5504], ["H", "4e", 0.3197, 0.7085, 0.6711], ["H", "4e", 0.4571, 0.4986, 0.7268], ["H", "4e", 0.4596, 0.197, 0.2057], ["O", "4e", 0.1646, 0.1249, 0.031], ["O", "4e", 0.2862, 0.5384, 0.655], ["O", "4e", 0.2921, 0.5337, 0.1692], ["N", "4e", -0.0051, 0.6512, 0.0142], ["N", "4e", 0.3806, 0.714, 0.1941]], "relaxed_in": "r²SCAN+rVV10", "starting_structure": "a measured one from the Crystallography Open Database"}, "values": {"filled_shells": {"C 2p": {"electrons_per_atom": 1.6, "centre_eV": -5.88, "lower_mark_eV": -8.4, "upper_mark_eV": -3.9}, "H 1s": {"electrons_per_atom": 0.5, "centre_eV": -7.45, "lower_mark_eV": -9.8, "upper_mark_eV": -4.8}, "O 2p": {"electrons_per_atom": 4.6, "centre_eV": -3.44, "lower_mark_eV": -7.7, "upper_mark_eV": -0.8}, "N 2p": {"electrons_per_atom": 4.2, "centre_eV": -4.71, "lower_mark_eV": -9.0, "upper_mark_eV": -0.2}}, "shares_within_0.3_eV_of_the_valence_band_top_percent": {"N 2p": 85, "O 2p": 12, "C 2p": 1, "the rest": 1}, "shares_within_0.3_eV_of_the_conduction_band_bottom_percent": {"O 2p": 47, "C 2p": 47, "N 2p": 1, "the rest": 5}, "shares_of_the_highest_filled_state_percent": {"N 2p": 84, "O 2p": 13, "C 2p": 1, "the rest": 1}, "shares_of_the_lowest_empty_state_percent": {"O 2p": 47, "C 2p": 45, "the rest": 7}}, "ground_state": {"method": "r²SCAN+rVV10", "program": "our DFT code", "energy_above_hull_meV_per_atom": 50, "magnetic_order": "none"}, "notes_on_the_results": {"notes": ["The remaining notes are on the crystal's structure and ground state.", "Its volume ends 6% smaller than in the measured structure from which it began. The calculation leaves out thermal and zero-point expansion."]}, "run_times": {"this_property": ["Our DFT code, r²SCAN+rVV10 single point with density of states (48 atoms, 60 k-points, 495-point k-mesh for the density of states): 47 s on 16 vCPUs (AMD EPYC)."]}}